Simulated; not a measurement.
{"step": "SiI2N(C(CH3)(NCH3))(CH3)* → Me-amd* + SiI2*", "abbreviations": {"Me-amd": "N,N'-dimethylacetamidinate, C4H9N2"}, "face": "NiSi₂(111)", "about": "Part of a network of reactions for the thermal atomic layer deposition of NiSi2 on itself. The slab was cut from the crystal at rev-vdW-DF2's lattice (a = 5.437 Å), and is 10.9 Å thick, with its lowest 50% of atoms held and Si outermost. In rev-vdW-DF2 it had the lowest surface energy of 18 endings of 9 low-index faces that aren't polar, each in its smallest cell, at chemical potentials midway between those of the film's equilibria with its two neighbouring solids. In rev-vdW-DF2's tests of this slab with Cl, CO and an adatom, a finer k-mesh than the energies' moved an energy of adsorption by up to 0.02 eV (2.5%), a wider cell (where the site was the same) by 0.009 eV (1.1%), and more held layers by 0.01 eV (1.2%), where the percentages are of those energies' mean size.", "method": "Plane-wave PAW DFT in our DFT code. rev-vdW-DF2 made the structures and vibrations, from starts that learned potentials proposed, and r²SCAN+rVV10, optB88-vdW and RPBE are single points on those structures. optB88-vdW is close kin to rev-vdW-DF2, so their agreement shows little, and RPBE has no dispersion, so it binds large fragments too weakly. A star marks what is adsorbed. Each fragment is alone in its cell on a clean face, where a film that grows is crowded and rough. Energies are electronic, with no zero-point energy unless they say so. The slab is Ni36Si72, with its lowest 54 atoms held, in a cell of 1.15 nm² by 27.5 Å, with a dipole correction. Its k-mesh is 2×2 shifted for structures and 3×3 shifted for energies, which are extrapolated from a Gaussian smearing of 0.2 eV. Each energy had a search for lower electronic states. rev-vdW-DF2's also tested for a magnet, and the other methods have spin only where it found one. Wavenumbers are with the slab held still, so by the reduced mass the stretch of a bond to one of its atoms is too low, by up to about half where that atom is much the lighter. Reactants and products are each at their lowest found, and apart, from runs that aren't among those timed here. Atoms count as bonded within 1.22 times the sum of their covalent radii plus 0.1 Å, and hollows of different stacking aren't told apart.", "search": "The learned potential PET-MAD began 18 scans and 40 guesses with the bonds half made, and refined the lowest, which it also tried at 24 other places. Another learned potential climbed from 32 copies of the lowest tops. DFT tried 3 of the lowest paths, and a lower one may exist. Moves between sites and conformers are taken to be faster than the step. One calculator jumped between all these structures, which is the likely cause of any warning on its trajectory's energy.", "known_errors": ["Against 15 barriers of small molecules on Ru, Rh, Ir and NiAl, derived from measurements (three are those of functionals that match molecular beams, one of them RPBE), the mean absolute error was 0.41 eV (46% of the mean size) in rev-vdW-DF2, 0.50 (55%) in r²SCAN+rVV10, 0.35 (39%) in optB88-vdW and 0.16 (18%) in RPBE. On average rev-vdW-DF2 put the 7 from the gas 0.56 eV (77%) too low, the 5 splittings on the surface 0.29 eV (31%) too low and the 3 recombinations 0.28 eV (22%) too high. In rev-vdW-DF2, 29 differences between them of over 0.2 eV (0.87 on average) were 58% off, and 86% had the right sign. So rev-vdW-DF2 missed our pass mark (0.2 eV and 25%, with differences under 50% off and 85% right in sign). RPBE met it. Trends between faces are barely tested. No measured case had a halogen, a precursor or a large ligand, or was on Mo or a silicide.", "A random 162 steps were searched again on PET-MAD alone, about three times as hard and from another seed. In rev-vdW-DF2 its top was over 0.1 eV lower (about 14% of a typical barrier) in 24, and that much higher in 11. Only 10 of the lower ones were converged saddles that lead to the products, and those were at most 0.5 eV lower.", "As a test of the program alone, VASP made r²SCAN+rVV10 single points on the same structures for 1099 steps of smaller fragments without spin. Its barriers differed from our DFT code's by a mean 0.004 eV (0.6% of their mean size), and by at most 0.03."], "outcome": "The top is a saddle that was converged on DFT's forces, with a negative curvature along its mode. DFT relaxations from its two sides gave the structures before and after it. Those could stop at 0.05 eV/Å, so either may be a shelf and no true minimum.", "top_above_the_reactants_eV": {"rev-vdW-DF2": 0.7, "r²SCAN+rVV10": 0.78, "optB88-vdW": 0.65, "RPBE": 0.6, "range": "0.18 eV, 26% of their mean size (0.13 eV without RPBE)"}, "rates": {"about": "By transition-state theory, at kT/h over the highest in free energy of the top and the two sides, with no tunnelling, diffusion or count of equivalent paths. Where two fragments meet, a constant is per site, and is to be multiplied by both coverages. The adsorbate's atoms vibrate harmonically on a rigid slab, with imaginary modes and those under 50 cm⁻¹ raised to that, which understates the entropy of what is loosely bound.", "°C": [200, 300, 400], "forward": {"rev-vdW-DF2_zero_point_change_to_the_top_eV": -0.04, "rev-vdW-DF2_prefactor_over_the_top_at_300_°C_per_s": "6.9e+12", "log10_rate_constant_per_s": {"rev-vdW-DF2": [5.8, 7.0, 7.9], "r²SCAN+rVV10": [4.9, 6.4, 7.3], "optB88-vdW": [6.3, 7.5, 8.3], "RPBE": [6.9, 8.0, 8.7], "range": [2.0, 1.6, 1.4], "range_without_RPBE": [1.4, 1.1, 1.0]}}}, "in_rev-vdW-DF2": {"apart": {"SiI2N(C(CH3)(NCH3))(CH3)*": "N to 1 Si; Si to 1 Ni and 1 Si", "Me-amd*": "N to 1 Si (×2)"}, "along_the_path": {"before": {"eV_against_the_top_on_the_structures_mesh": -0.71, "parting_N11–Si16_Å": 1.84, "bonded": "N to 1 Si; Si to 1 Ni and 1 Si"}, "top": {"eV_against_the_top_on_the_structures_mesh": 0.0, "parting_N11–Si16_Å": 2.95, "bonded": "N to 1 Si; Si to 1 Ni and 1 Si"}, "after": {"eV_against_the_top_on_the_structures_mesh": -0.53, "parting_N11–Si16_Å": 4.38, "bonded": "N to 1 Si (×2); Si to 1 Ni and 1 Si"}}, "at_the_top": {"bonds_to_the_slab_Å": {"N5–Si(s)": [1.81], "Si16–Ni(s)": [2.31], "Si16–Si(s)": [2.34]}, "own_bonds_Å": {"C1–N5": 1.46, "N5–C6": 1.38, "C6–C7": 1.51, "C6–N11": 1.3, "N11–C12": 1.46, "Si16–I17": 2.52, "Si16–I18": 2.53}, "bader_charge_e": -0.73, "bader_charges_e": {"C1": 0.31, "N5": -1.42, "C6": 1.02, "C7": 0.01, "N11": -1.13, "C12": 0.33, "Si16": 0.82, "I17": -0.41, "I18": -0.41}, "work_function_eV": {"clean": 4.74, "with_it": 4.27}, "d_band_centre_of_the_bonded_atoms_when_clean_eV": -2.67, "largest_move_of_a_slab_atom_Å": 0.24, "wavenumbers_cm-1": "61i 26 38 42 57 62 71 75 100 128 153 161 189 203 218 230 264 312 324 345 369 418 523 539 607 806 949 1000 1023 1065 1089 1104 1115 1157 1307 1348 1381 1405 1409 1424 1433 1437 1449 1454 1552 2898 2903 2952 2953 2991 2992 3013 3023 3063", "structure_Å": "C1 0.00 0.00 2.51; H2 -0.97 0.09 2.02; H3 -0.20 -0.19 3.58; H4 0.54 0.96 2.40; N5 0.74 -1.11 1.91; C6 1.73 -1.71 2.67; C7 2.13 -1.02 3.95; H8 2.18 0.07 3.82; H9 3.11 -1.38 4.29; H10 1.40 -1.23 4.75; N11 2.28 -2.80 2.23; C12 3.29 -3.46 3.04; H13 2.90 -3.75 4.03; H14 4.19 -2.85 3.18; H15 3.60 -4.39 2.53; Si16 -0.21 -4.29 1.65; I17 0.69 -6.26 2.94; I18 -1.69 -3.08 3.31; Si(s) 0.41 -1.58 0.19; Ni(s) 0.35 -3.82 -0.54; Si(s) -1.72 -5.11 0.07"}}, "notes": ["SiI2* has no energy, as it relaxed to SiI* + I*."], "run_times": ["a search for a fragment's poses with the learned potential PET-MAD (126 atoms): 906 s on 16 vCPUs (AMD EPYC).", "a search for a step's saddles with the learned potential PET-MAD (126 atoms): 1,012 s on 16 vCPUs (Intel Xeon).", "rev-vdW-DF2 search for a saddle and its ends in our DFT code, with the learned potential PET-MAD choosing the steps (126 atoms): 1,083 s on 16 vCPUs (AMD EPYC).", "rev-vdW-DF2 relaxation of a slab in our DFT code (108 atoms): 33 s on 16 vCPUs (AMD EPYC).", "rev-vdW-DF2 single point on a slab in our DFT code, with a search for lower electronic states, 3 runs (108 to 126 atoms): 26 to 607 s each on 16 vCPUs (AMD EPYC).", "r²SCAN+rVV10 single point on a slab in our DFT code, with a search for lower electronic states, 2 runs (108 to 126 atoms): 128 to 253 s each on 16 vCPUs (AMD EPYC, Intel Xeon).", "optB88-vdW single point on a slab in our DFT code, with a search for lower electronic states, 2 runs (108 to 126 atoms): 47 to 217 s each on 16 vCPUs (AMD EPYC, Intel Xeon).", "RPBE single point on a slab in our DFT code, with a search for lower electronic states, 2 runs (108 to 126 atoms): 45 to 93 s each on 16 vCPUs (AMD EPYC, Intel Xeon).", "searches for saddles and their ends with a learned potential, and not DFT (126 atoms): 34 s on one shared H100.", "rev-vdW-DF2 force constants of an adsorbate by finite differences in our DFT code, 3 runs (126 atoms): 622 to 2,414 s each on 16 vCPUs (AMD EPYC, Intel Xeon)."]}